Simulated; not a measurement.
{"formula": "La2TaN3", "space_group": "C2/c", "property": "Bader charges", "method": {"name": "r²SCAN, with Bader's analysis of the density", "program": "our DFT code", "known_error": "In our tests on over 100 crystals, our DFT code's and VASP's mean charges of an element differed by 0.01 e in the median, and by about 0.3 e at most, in perchlorates, where our DFT code's match a calculation with all the electrons."}, "notes": ["A Bader charge is not an oxidation state: in a salt it's usually smaller, and in an alloy it also counts how the atoms share the space.", "Our own script averages the atoms' charges, and gives any maximum of the density on a bond between two like atoms of a non-metal or metalloid to those atoms.", "Electrons between the atoms, as in an electride, count as an atom's unless the density has a maximum there.", "The values leave out spin–orbit coupling."], "values": {"mean_charges_e": {"La": 1.71, "Ta": 1.77, "N": -1.73}, "mean_basin_volumes_Å3": {"La": 20.2, "Ta": 13.8, "N": 15.1}}, "structure": {"cell": {"a": 5.611, "b": 11.306, "c": 12.598, "beta": 94.22}, "sites": [["La", "8f", 0.2161, 0.1986, 0.3588], ["La", "8f", 0.2291, 0.1135, 0.923], ["Ta", "8f", 0.205, 0.4969, 0.828], ["N", "4e", 0, 0.0041, 0.25], ["N", "4e", 0, 0.3621, 0.25], ["N", "8f", 0.2029, 0.3317, 0.8836], ["N", "8f", 0.2354, 0.0983, 0.5447]], "relaxed_in": "r²SCAN", "starting_structure": "a calculated one from the Alexandria database"}, "ground_state": {"method": "r²SCAN", "program": "our DFT code", "energy_above_hull_meV_per_atom": 9, "magnetic_order": "none"}, "run_times": {"this_property": ["Our DFT code, r²SCAN single point with Bader charges (24 atoms, 240 k-points): 38 s on 16 vCPUs (AMD EPYC)."]}}